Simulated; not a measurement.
{"formula": "ZnInGaO4", "space_group": "R3m", "property": "second-order optical susceptibility", "method": {"name": "r²SCAN perturbation theory to third order, for the electrons at low frequency with the ions held", "program": "The DFT code, with our own scripts for the figures over directions", "known_error": "In our tests on 17 crystals with gaps over 1.5 eV in r²SCAN, a main entry was typically 15% from the one measured with infrared light and at worst 3 times it, in NaNO₂, and small entries were far rougher."}, "notes": ["The response has local fields but no excitons, and keeps r²SCAN's own gap, which is about 1.8 eV on its k-mesh, though a mesh can miss the band edges.", "d is half of χ⁽²⁾, in Voigt's notation with x along a and z along c. Symmetry, and Kleinman's at low frequency, gives the entries that aren't listed, and all change sign in the inverted crystal.", "A powder's d is Kurtz and Perry's root mean square over orientations, which ignores phase matching. The largest d is a size, without its sign.", "r²SCAN can make the gap of an oxide of Zn far too narrow and the electrons' response too large, as in our tests it made ZnO's d₃₃ three times what Zu et al. (arXiv:2304.14532) measured.", "The remaining notes are on the crystal's structure and ground state.", "The gap of an oxide of Zn, Cd, In or tetravalent Sn in r²SCAN is often half the real one."], "structure": {"cell": {"a": 3.311, "c": 25.763}, "sites": [["Zn", "3a", 0, 0, 0], ["In", "3a", 0, 0, 0.2157], ["Ga", "3a", 0, 0, 0.4316], ["O", "3a", 0, 0, 0.0978], ["O", "3a", 0, 0, 0.3553], ["O", "3a", 0, 0, 0.5074], ["O", "3a", 0, 0, 0.9235]], "relaxed_in": "r²SCAN", "starting_structure": "a calculated one from the Materials Project"}, "values": {"powder_d_pm_per_V": 2.0, "largest_d_with_pump_and_harmonic_polarised_alike_pm_per_V": 2.56, "light_polarised_for_that_d": "at θ = 58° from z and φ = −30° from x", "d_pm_per_V": {"d31": -2.08, "d33": 0.63, "d22": -0.45}, "refractive_indices_for_light_polarised": {"across c": 2.024, "along c": 2.014}, "miller_ratio_pm_per_V": 0.068}, "ground_state": {"method": "r²SCAN", "program": "dft", "energy_above_hull_meV_per_atom": 22, "magnetic_order": "none"}, "notes_on_the_results": {"notes": ["Miller's ratio is the powder's d over the cube of the mean linear susceptibility. The run bounds its own numerical error at 0.05 pm/V in an entry of d."]}, "run_times": {"this_property": ["r²SCAN DFPT Raman tensors and χ⁽²⁾ with their ground state (7 atoms, 121 k-points, 864-point k-mesh for the field's response in a reduced basis): 28 min on 16 vCPUs (AMD EPYC)."]}}